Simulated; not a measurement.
{"formula": "Y2Pd5Cu2Zn", "space_group": "P4/mbm", "property": "orbital make-up of the electronic states", "method": {"name": "r²SCAN, with Löwdin's projections of the states", "program": "our DFT code", "known_error": "In our tests on 61 crystals, our DFT code and VASP agreed within 0.05 eV on a centre and 1 point on a share nine times in ten, but another choice of orbitals often changes a share by 10 to 60% of itself, and typically moves a centre by 0.1 eV, or by 0.3 for an early metal's d and 0.7 for a metal's p."}, "notes": ["Our DFT code projects the states on free atoms' orbitals, made orthogonal by Löwdin's method, and our own script averages over energy, so counts and shares are approximate.", "A shell's centre is the mean energy of the middle 80% of its filled states, over all its element's atoms, and its marks are the means around their 10% and 90% points. Its count includes its share of the bonds, so a formally empty shell has one too.", "In our tests against measurement (in arXiv:1505.05245 and arXiv:2007.11150), r²SCAN put the d states of Zn and Cd 1.6 to 3.2 eV too high.", "Energies are from the Fermi level, and states are counted down to −12 eV, or −17 for Y 4d and Zn 3d. A shell may have gaps between its marks, so its centre is a mean and needn't be a level. Weight in a distant band can pull a mark far out, and the centre too.", "Densities of states are of both spins, and are converged to about 5%, except beside narrow peaks and in dips. Those at the Fermi level are averaged over about 0.1 eV, so beside a steep edge they take in its tail.", "The d shell of Y is wide enough to take in part of the neighbours' states, so its weight in the filled states and at the Fermi level can be too high."], "caution": "Some of these results are doubtful; see the notes after them.", "structure": {"cell": {"a": 9.315, "c": 3.81}, "sites": [["Y", "4g", 0.1755, 0.6755, 0], ["Pd", "2c", 0, 0.5, 0.5], ["Pd", "8j", 0.0682, 0.2015, 0.5], ["Cu", "4g", 0.3773, 0.8773, 0], ["Zn", "2a", 0, 0, 0]], "relaxed_in": "r²SCAN", "starting_structure": "a calculated one from the Alexandria database"}, "values": {"filled_shells": {"Y 4d": {"electrons_per_atom": 2.0, "centre_eV": -3.08, "lower_mark_eV": -5.2, "upper_mark_eV": -0.5}, "Pd 4d": {"electrons_per_atom": 9.4, "centre_eV": -3.17, "lower_mark_eV": -4.8, "upper_mark_eV": -1.6}, "Cu 3d": {"electrons_per_atom": 9.7, "centre_eV": -3.21, "lower_mark_eV": -4.6, "upper_mark_eV": -1.8}, "Zn 3d": {"electrons_per_atom": 10.0, "centre_eV": -7.13, "lower_mark_eV": -7.2, "upper_mark_eV": -6.8}}, "states_at_the_fermi_level_per_eV_per_atom": 0.36, "mean_states_per_eV_per_atom_in_ranges_from_the_fermi_level": {"−1.5 to 0 eV": 0.49, "−0.3 to 0 eV": 0.35, "0 to 0.3 eV": 0.3, "0 to 1.5 eV": 0.47}, "shares_at_the_fermi_level_percent": {"Y 4d": 30, "Pd 4d": 18, "Cu 3d": 4, "the rest": 48}, "states_at_the_fermi_level_per_eV_per_atom_of_its_element": {"Y 4d": 0.54, "Pd 4d": 0.13, "Cu 3d": 0.067, "Zn 3d": 0.004}}, "ground_state": {"method": "r²SCAN", "program": "our DFT code", "energy_above_hull_meV_per_atom": 51, "magnetic_order": "none"}, "notes_on_the_results": {"notes": ["Within 1.5 eV of the Fermi level the density of states, per eV and atom and averaged over about 0.1 eV, is highest (0.97) at −1.40 eV. Within 1.5 eV of the Fermi level it is lowest (0.25) at +0.35 eV.", "The rest of the states lies in shells that aren't named, such as most elements' outer s, or in no orbital, as between the atoms. At the Fermi level it is so large that the named shells are a poor description. Most metals' empty p shells aren't projected on, so their neighbours' counts and shares take in part of that weight."]}, "run_times": {"this_property": ["Our DFT code, r²SCAN single point with density of states (20 atoms, 144 k-points, 833-point k-mesh for the density of states): 1.9 min on 16 vCPUs (Intel Xeon)."]}}